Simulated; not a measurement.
{"formula": "FeCu5Al2", "space_group": "P4/mmm", "property": "electric field gradients and quadrupole couplings", "method": {"name": "r²SCAN", "program": "dft", "known_error": "In our tests on 74 crystals, none a known magnet or with a U, 83 quadrupole couplings lay typically 10% from the measured ones, but small ones can be far off, and in four salts with nearly degenerate d orbitals Fe's Mössbauer splittings were mostly 1.6 to 3 times too large."}, "notes": ["The gradients are for atoms at rest. Vzz is the tensor's principal value of largest size. A coupling is the size of eQVzz/h, for the isotope's tabulated quadrupole moment Q (Stone, IAEA, INDC(NDS)-0833, 2021). A site's number counts its element's sites in the structure's order.", "The gradients are those of the magnetic state, whose order, uneven filling of the orbitals or slight distortion can give a site a gradient or an asymmetry that the structure's symmetry forbids. Where it makes a site's atoms differ, the largest is given. An NQR line leaves out the hyperfine field of that order, which would split it.", "The remaining notes are on the crystal's structure and ground state.", "r²SCAN puts the magnetic metals Cr, Fe and Co too low in energy beside many of their compounds, so one that has been made can seem unstable, most of all where that element is among its competing phases.", "r²SCAN can give a metal moments that are too large, or that the real one lacks, and can choose the wrong order."], "caution": "Some of these results are doubtful; see the notes after them.", "values": {"sites": {"Fe": {"Vzz_1e21_V_per_m2": 2.15, "asymmetry": 0.0}, "Cu1": {"Vzz_1e21_V_per_m2": -0.9, "asymmetry": 0.0, "Vzz_axis": "along c", "isotope": "63Cu", "quadrupole_coupling_size_MHz": 4.79, "highest_NQR_line_MHz": 2.39}, "Cu2": {"Vzz_1e21_V_per_m2": 1.08, "asymmetry": 0.96, "Vzz_axis": "along c", "isotope": "63Cu", "quadrupole_coupling_size_MHz": 5.73, "highest_NQR_line_MHz": 3.27}, "Al1": {"Vzz_1e21_V_per_m2": -0.11, "asymmetry": 0.0, "isotope": "27Al", "quadrupole_coupling_size_MHz": 0.403, "highest_NQR_line_MHz": 0.121}, "Al2": {"Vzz_1e21_V_per_m2": 1.32, "asymmetry": 0.0, "isotope": "27Al", "quadrupole_coupling_size_MHz": 4.67, "highest_NQR_line_MHz": 1.4}}}, "structure": {"cell": {"a": 3.713, "c": 7.066}, "sites": [["Fe", "1a", 0, 0, 0], ["Cu", "1d", 0.5, 0.5, 0.5], ["Cu", "4i", 0, 0.5, 0.2518], ["Al", "1b", 0, 0, 0.5], ["Al", "1c", 0.5, 0.5, 0]], "relaxed_in": "r²SCAN", "starting_structure": "a calculated one from the Open Quantum Materials Database"}, "ground_state": {"method": "r²SCAN", "program": "dft", "energy_above_hull_meV_per_atom": 63, "magnetic_order": "ferromagnetic"}, "notes_on_the_results": {"notes": ["By Löwdin's projections, Cu1's d orbitals hold 9.76 electrons, and dxy + dx²−y² − (dxz + dyz)/2 − dz² is −0.04, with z along the axis of Vzz; Cu2's d orbitals hold 9.74 electrons, and dxy + dx²−y² − (dxz + dyz)/2 − dz² is +0.02, with z along the axis of Vzz. These counts move charge from anions to cations, so they compare only between sites with like neighbours, and to about 0.03 electron. A positive imbalance makes Vzz more positive, but uneven p orbitals, which aren't counted, often outweigh it.", "At Fe, Al1 and Al2, a coarser mesh of k-points may change the gradient by up to a quarter, or by 0.04 × 10²¹ V/m² where it is small.", "Where the asymmetry is near 1, Vzz's sign and axis say little.", "The remaining notes are on the crystal's structure and ground state.", "The crystal's relaxation moved far from the starting structure."]}, "run_times": {"this_property": ["r²SCAN single point with electric field gradients, 2 runs (8 atoms, spin-polarised): 28 s (1,960 k-points) and 40 s (3,872 k-points) on 16 vCPUs (AMD EPYC).", "r²SCAN single point (8 atoms, 968 k-points, spin-polarised): 2.1 min on 4 vCPUs (Intel Xeon).", "Together these used 27 vCPU-minutes."]}}